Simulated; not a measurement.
{"formula": "Ag2GeSiTe4", "space_group": "Fmm2", "property": "refractive index and optical absorption", "method": {"name": "r²SCAN+rVV10 by independent particles, moved to HSE06's gap, without excitons, local fields, phonons or spin–orbit coupling", "program": "dft", "known_error": "In our tests on 54 crystals with direct gaps over 1.2 eV, it missed the refractive index measured below the gap by 3% on average, while Abbe numbers were about a quarter too high, and absorption near the edge was often only half the measured."}, "notes": ["The onsets share the error of HSE06's gap. In our tests on 80 compounds of Cu or Ag, HSE06 missed the measured gap by 0.35 eV on average, and was usually too narrow.", "Coordinates of k are in the reciprocal axes of the conventional cell.", "The remaining notes are on the crystal's structure and ground state.", "The ground state's two gaps alone don't show whether spin–orbit coupling has inverted the bands.", "r²SCAN+rVV10 puts Cu's and Ag's filled d levels too high, so such a compound's gap is typically 0.6 to 1.1 eV too narrow, and can close."], "caution": "Some of these results are doubtful; see the notes after them.", "values": {"refractive_index_at_long_wavelengths": 3.5, "electronic_permittivity": 12.7, "refractive_index_at_589_nm": 2.94, "refractive_index_at_589_nm_by_polarisation": {"along a": 3.25, "along b": 2.04, "along c": 3.53}, "birefringence_at_long_wavelengths": 1.412, "birefringence_at_589_nm": 1.491, "abbe_number": null, "onset_of_direct_absorption_at_1_per_μm_eV": 1.25, "onset_above_band_gap_eV": 0.74, "onset_of_direct_absorption_at_10_per_μm_eV": 1.5, "direct_absorption_at_589_nm_per_μm": 27, "efficiency_of_an_ideal_solar_cell_0.5_μm_thick_by_direct_absorption_percent": 9.0}, "structure": {"cell": {"a": 8.201, "b": 9.843, "c": 11.857}, "sites": [["Ag", "8b", 0.25, 0.25, 0], ["Ge", "4a", 0, 0, 0.2319], ["Si", "4a", 0, 0, 0.7604], ["Te", "8c", 0, 0.2222, 0.6589], ["Te", "8d", 0.2497, 0, 0.8922]], "relaxed_in": "r²SCAN+rVV10", "starting_structure": "a calculated one from the Alexandria database"}, "ground_state": {"method": "r²SCAN+rVV10", "program": "dft", "energy_above_hull_meV_per_atom": 72, "magnetic_order": "none"}, "notes_on_the_results": {"notes": ["Every transition is moved up by 0.42 eV, which makes the least direct gap 0.64 eV, as in HSE06. The band gap in HSE06 is 0.51 eV, and without phonons nothing is absorbed between the two.", "The transition across r²SCAN+rVV10's least direct gap, at the zone-boundary point k = (1, 0, 0), is forbidden or nearly so: its Kane energy 2|p|²/m is under 0.01 eV. The first transition at that point whose mean Kane energy is 1 eV or more lies 2.21 eV higher.", "Direct absorption that is under 1 per μm, but can still matter in a thick piece, begins at the least direct gap of 0.64 eV.", "Some polarisation reaches 1 per μm at 1.17 eV, and at 1.44 eV all of them do, a spread of 0.27 eV. By axis, it is first reached at 1.17 eV along a, 1.33 eV along b and 1.44 eV along c.", "Up to 8 eV, the mean ε₂, smoothed, has peaks of 21 at 1.7 eV and 15 at 4.0 eV.", "Light of 589 nm lies above the direct gap, so the index there is the real part of a complex one, which we haven't tested and which can change fast with the wavelength. The mean index rises by 0.0270 from 656 to 486 nm, for an Abbe number of 72.0, which doesn't count, since the crystal absorbs at or near those wavelengths.", "The mean indices, the absorption, its onsets and the efficiency are from n and k averaged over the three principal polarisations, whose permittivities are the eigenvalues of the complex tensor. The electronic permittivity is the mean of those eigenvalues in the static limit, and so needn't be the mean index squared. At 589 nm the three polarisations have indices of 2.04, 3.25 and 3.53, and coefficients 4πk/λ of 70, 3.9 and 7.0 per μm. Where the polarisations differ much, a real film or powder can be far from their mean, depending on its grains' size and orientation. Strong transitions at lower photon energies push at least one polarisation's ε₁ near or below zero there. Local fields and those transitions' lifetimes would move and weaken that resonance, so the values at this wavelength are only rough.", "Sunlight (AM1.5G) offers 66.5 mA/cm² above the band gap of 0.51 eV, of which a film 500 nm thick on a mirror, with no reflection at its front, absorbs 41.1 by direct transitions. With only the radiative loss of a perfect absorber with that gap, a film's efficiency would be 9.0%. That is as uncertain as the absorption near the edge.", "The shift exceeds the gap that it corrects, so the strength of the absorption near the edge is uncertain. If p, d or f levels of Te form a band edge, spin–orbit coupling mixes them, which can brighten a weak or forbidden transition, though not one that parity forbids, and can shrink the spread between polarisations.", "Spin–orbit coupling, which is left out, narrows the band gap by 0.09 eV, but hardly changes the least direct one."]}, "run_times": {"this_property": ["HSE06 single point with band energies, 2 runs (8 atoms, 75 k-points): 55 s (bands at 4 k-points) and 60 s (bands at 7 k-points) on 16 vCPUs (AMD EPYC).", "HSE06 single point (8 atoms, 75 k-points): 66 s on 16 vCPUs (AMD EPYC).", "r²SCAN+rVV10 single point with independent-particle optics, 2 runs (8 atoms, 144 k-points): 37 s (1 k-point for the optics, 11 empty bands) and 22 min (43 empty bands) on 4 vCPUs (AMD EPYC).", "Together these used 2.3 vCPU-hours."]}}